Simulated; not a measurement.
{"formula": "LaZn7Al5", "space_group": "Imm2", "property": "optical response and colour of a metal", "method": {"name": "r²SCAN", "program": "dft", "known_error": "In our tests on 21 metals, its reflectance near 633 nm missed the measured one by 4 percentage points in the median, but by 19 to 28 in copper, TiN and AuAl₂, and in an earlier test by 38 in VN."}, "notes": ["The spectrum is that of independent particles, without local fields or spin–orbit coupling. The free electrons' damping isn't calculated, but taken as 0.1 eV. The transitions between bands are smeared by 0.1 eV, and their lifetimes, which would smooth peaks and dips, are left out.", "A reflectance is a flat surface's at normal incidence, and the colour is that of its mirror reflection in daylight. They and ε are means over polarisations. The film is free-standing and has that mean ε, and the sunlight is AM1.5G. The sphere is far smaller than the wavelength, and a value for a range is a mean over photon energy.", "r²SCAN misplaces the f levels of La, so the transitions from or to them are unreliable.", "The lowest plasmon is taken as the first energy at which ε₁ rises through zero with an ε₂ under 2, or under 5 if that zero is sharp. The strongest peak of energy loss can lie far higher. Over 8 eV ε₁ often grazes zero, so the plasmon can be many eV wide, and another zero could have counted. Its energy hasn't been tested against measurement."], "values": {"unscreened_plasma_energy_of_free_electrons_eV": 5.63, "least_unscreened_plasma_energy_over_polarisations_eV": 4.99, "polarisation_of_plasmon_and_onset": "along a", "lowest_plasmon_eV": 13.21, "interband_onset_eV": null, "reflectance_percent": {"450 nm": 73, "550 nm": 74, "633 nm": 76, "650 nm": 76}, "permittivity_at_633_nm": {"ε1": -24, "ε2": 32}, "interband_ε2": {"0.5 eV": 118, "0.75 eV": 84, "1 eV": 73, "1.25 eV": 55, "1.5 eV": 47, "2 eV": 30, "3 eV": 15, "5 eV": 4.3}, "plasmonic_quality_−ε1/ε2_at_633_nm": 0.74, "colour_CIELAB": {"L*": 89, "a*": 1, "b*": 1, "C*": 1}, "sunlight_absorbed_by_an_opaque_piece_percent": 24, "daylight_through_a_10_nm_film_percent": 12, "width_of_hyperbolic_range_eV": 0.0, "absorption_of_a_small_sphere_in_water_um2_per_um3": {"400 to 700 nm": 8.2, "700 to 1350 nm": 2.3}, "mean_interband_ε2_from_800_to_2500_nm": 72}, "structure": {"cell": {"a": 5.575, "b": 8.909, "c": 8.814}, "sites": [["La", "2a", 0, 0, 0], ["Zn", "2a", 0, 0, 0.3532], ["Zn", "2a", 0, 0, 0.6401], ["Zn", "2b", 0, 0.5, 0.2815], ["Zn", "4d", 0, 0.2791, 0.4979], ["Zn", "4d", 0, 0.3572, 0.9954], ["Al", "2b", 0, 0.5, 0.7211], ["Al", "8e", 0.2479, 0.2548, 0.2464]], "relaxed_in": "r²SCAN", "starting_structure": "a calculated one from the Alexandria database"}, "ground_state": {"method": "r²SCAN", "program": "dft", "energy_above_hull_meV_per_atom": 66, "magnetic_order": "none"}, "notes_on_the_results": {"notes": ["The free electrons' plasma energy is 5.63 eV (6.3 along a, 5.5 along b and 5.0 along c). The plasmon is given for light polarised along a, where the crystal conducts best. With the transitions between bands, the lowest plasmon lies at 13.21 eV, where that polarisation's ε₁ rises through zero and ε₂, with the free electrons' part, is 0.44.", "For light polarised along a, the ε₂ of the transitions between bands is already over 1 at 0.3 eV, the lowest energy that is looked at, so no onset is given. A clear window, in which it stays under 1 just above the plasmon, is looked for only where the plasmon lies under 5 eV.", "At 633 nm, depending on the polarisation, it reflects 79% along a, 77% along b and 72% along c, a contrast of 7 points.", "The absorption of a small sphere of it in water has no strong, clear peak between 0.5 and 5 eV, but rises to 68 μm² per μm³ by 5 eV. The sphere's plasmon needs ε₁ near −3.5 and a small ε₂."]}, "run_times": {"this_property": ["r²SCAN single point with independent-particle optics (13 atoms, 288 k-points, 144-point k-mesh for the optics, 137 bands, k·p interpolation between the k-points): 1.8 min on 4 vCPUs (AMD EPYC)."]}}